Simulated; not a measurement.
{"formula": "AgTeO3", "space_group": "P2_1/c", "property": "spin–orbit splittings at the band edges", "method": {"name": "r²SCAN with spin–orbit coupling", "program": "dft", "known_error": "In our tests on 11 semiconductors with no atom heavier than tellurium, r²SCAN's split-off energies were typically 5% under the measured ones (in Carrier and Wei, arXiv:cond-mat/0403409), while its gaps are usually too narrow, and its spin splittings have had only one test against measurement (Sakano et al., arXiv:1205.3005)."}, "notes": ["The bands, and so the gap, were made self-consistent with spin–orbit coupling, with no atom moved.", "The crystal has an inversion, which with time reversal keeps every level twofold, so no band's spins are split.", "Coordinates of k are in the reciprocal axes of the conventional cell.", "The remaining notes are on the crystal's structure and ground state.", "r²SCAN puts Cu's and Ag's filled d levels too high, so such a compound's gap is typically 0.8 to 1.5 eV too narrow, and can close."], "structure": {"cell": {"a": 6.517, "b": 6.958, "c": 13.313, "beta": 90.75}, "sites": [["Ag", "4e", 0.0155, 0.1737, 0.4282], ["Ag", "4e", 0.032, 0.5516, 0.3104], ["Te", "4e", 0.365, 0.1573, 0.6432], ["Te", "4e", 0.494, 0.636, 0.5898], ["O", "4e", 0.0806, 0.1458, 0.6408], ["O", "4e", 0.3092, 0.1529, 0.8037], ["O", "4e", 0.3084, 0.6728, 0.1311], ["O", "4e", 0.3336, 0.0543, 0.1614], ["O", "4e", 0.3387, 0.1846, 0.4854], ["O", "4e", 0.3399, 0.5813, 0.4647]], "relaxed_in": "r²SCAN", "starting_structure": "a calculated one from the Materials Project"}, "values": {"r²SCAN_gap_without_the_coupling_eV": 2.02, "r²SCAN_gap_with_the_coupling_eV": 1.99, "valence_top_at": "near k = (0.08, 0.46, 0.08)", "conduction_bottom_at": "Γ", "valence_spin_splitting_meV": 0, "valence_spin_splitting_coefficient_α_eV_Å": 0, "conduction_spin_splitting_meV": 0, "conduction_spin_splitting_coefficient_α_eV_Å": 0}, "ground_state": {"method": "r²SCAN", "program": "dft", "energy_above_hull_meV_per_atom": 0, "magnetic_order": "none"}, "notes_on_the_results": {"notes": ["Without the coupling, neither edge is a threefold level that lies clear of the other bands, so no split-off energy is given."]}, "run_times": {"this_property": ["r²SCAN+SOC single point with band energies (40 atoms, 18 k-points, with a search for the band edges over many further k-points): 49 s on 16 vCPUs (AMD EPYC)."]}}